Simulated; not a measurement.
{"formula": "VTe2", "space_group": "C2/m", "property": "orbital make-up of the electronic states", "method": {"name": "r²SCAN+rVV10, with Löwdin's projections of the states", "program": "our DFT code", "known_error": "In our tests on 61 crystals, our DFT code and VASP agreed within 0.05 eV on a centre and 1 point on a share nine times in ten, but another choice of orbitals often changes a share by 10 to 60% of itself, and typically moves a centre by 0.1 eV, or by 0.3 for an early metal's d and 0.7 for a metal's p."}, "notes": ["Our DFT code projects the states on free atoms' orbitals, made orthogonal by Löwdin's method, and our own script averages over energy, so counts and shares are approximate.", "A shell's centre is the mean energy of the middle 80% of its filled states, over all its element's atoms, and its marks are the means around their 10% and 90% points. Its count includes its share of the bonds, so a formally empty shell has one too.", "Energies are from the Fermi level, and states are counted down to −17 eV. A shell may have gaps between its marks, so its centre is a mean and needn't be a level. Weight in a distant band can pull a mark far out, and the centre too.", "Densities of states are of both spins, and are converged to about 5%, except beside narrow peaks and in dips. Those at the Fermi level are averaged over about 0.1 eV, so beside a steep edge they take in its tail.", "The rest of the states lies in shells that aren't named, such as most elements' outer s, or in no orbital, as between the atoms. Most metals' empty p shells aren't projected on, so their neighbours' counts and shares take in part of that weight.", "These states are calculated without spin–orbit coupling, which would split Te 5p.", "The remaining notes are on the crystal's structure and ground state.", "r²SCAN+rVV10 can give a metal moments that are too large, or that the real one lacks, and can choose the wrong order.", "r²SCAN's large moments on V made several metals' volumes over 5% too large in our tests."], "caution": "The crystal's structure or ground state is in some doubt; see the notes after the results.", "values": {"filled_shells": {"V 3d": {"electrons_per_atom": 3.9, "centre_eV": -1.81, "lower_mark_eV": -4.4, "upper_mark_eV": -0.5}, "Te 5s": {"electrons_per_atom": 1.9, "centre_eV": -11.17, "lower_mark_eV": -12.1, "upper_mark_eV": -8.1}, "Te 5p": {"electrons_per_atom": 4.3, "centre_eV": -2.82, "lower_mark_eV": -4.7, "upper_mark_eV": -1.0}}, "states_at_the_fermi_level_per_eV_per_atom": 0.47, "mean_states_per_eV_per_atom_in_ranges_from_the_fermi_level": {"−1.5 to 0 eV": 0.73, "−0.3 to 0 eV": 0.39, "0 to 0.3 eV": 0.52, "0 to 1.5 eV": 0.61}, "shares_at_the_fermi_level_percent": {"V 3d": 55, "Te 5p": 41, "Te 5s": 1, "the rest": 3}, "states_at_the_fermi_level_per_eV_per_atom_of_its_element": {"V 3d": 0.78, "Te 5s": 0.008, "Te 5p": 0.29}}, "structure": {"cell": {"a": 6.256, "b": 3.823, "c": 6.493, "beta": 90.73}, "sites": [["V", "2a", 0, 0, 0], ["Te", "4i", 0.3335, 0, 0.7443]], "relaxed_in": "r²SCAN+rVV10", "starting_structure": "a calculated one from the Materials Project"}, "ground_state": {"method": "r²SCAN+rVV10", "program": "our DFT code", "energy_above_hull_meV_per_atom": 99, "magnetic_order": "ferromagnetic", "kind_of_order_is_decided_in_this_method": false}, "notes_on_the_results": {"notes": ["Within 1.5 eV of the Fermi level the density of states, per eV and atom and averaged over about 0.1 eV, is highest (1.16) at the lower end of that range. Within 1.5 eV of the Fermi level it is lowest (0.36) at −0.20 eV.", "The remaining notes are on the crystal's structure and ground state.", "The crystal's relaxation began in space group P-3m1 with 3 atoms in the primitive cell, and didn't keep that symmetry.", "The crystal lies 99 meV per atom above another structure of this formula, one built by analogy with a form of MnTe₂, in space group Pa-3.", "The magnetic order is undecided, since the lowest states are too close to rank with confidence."]}, "run_times": {"this_property": ["Our DFT code, r²SCAN+rVV10 single point with density of states (3 atoms, 726 k-points, 4,000-point k-mesh for the density of states, spin-polarised): 41 s on 16 vCPUs (AMD EPYC)."]}}